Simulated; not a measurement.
{"material": "amorphous SiO₂/largely crystalline HfO₂ with an oxide layer of 75% Ge and 25% Sc", "family": "dipole layers between amorphous silica and largely crystalline hafnia", "design": {"dopant": "Ge", "codopant": "Sc", "share": 25}, "added_cations_1e14_per_cm2": {"Ge": 5.44, "Sc": 1.81}, "method": "Learned potentials made this structure. NEP89 quenched the two films, and PET-MAD relaxed them, and then, with every mass set to 25 u, melted the middle of the stack at 5000 K, held it at 3200 K for 4.5 ps, cooled it to 1400 K in 9 ps and then to 100 K, and relaxed it. r²SCAN at 500 eV (PAW, Γ point, dipole correction) then relaxed it for up to 12 steps, towards 0.12 eV/Å. Atoms tagged 0 stayed where the potentials put them, and those tagged 2 moved as one body. The undoped stacks' and crystalline oxides' values were calculated beforehand in the DFT code, with the same PAW files. A threshold shift is the vacuum step of a blank, which is the same stack with a layer of HfO₂, less this stack's.", "check_against_measurements": "This method missed its check: for six elements, differences between mean shifts were 0.32 V off, where 0.25 was allowed and predicting no change gives 0.44. That supports a large change's direction, and not its size. The other quantities are unchecked. No measured shift was compared for Ge. Measured with Sc alone, in other stacks: −0.05 V for a whole film of its oxide, with fixed charge taken out (Adachi et al., ECS Transactions 11(4), 157, 2007).", "limits": "There is no silicon channel, gate metal or fixed charge, and the layer was put at the interface by hand. The potentials have no explicit long-range electrostatics. PET-MAD's energies favour large dipoles more than r²SCAN's do, so it probably exaggerates differences between layers. The slab's free faces can set its gap. The melt's height is fixed by an assumed volume for each oxide, which the added thickness mostly repeats.", "note": "This is one small glass. Its step scatters from glass to glass by 0.6 to 1.2 V, depending on the layer, so only the mean of many is a prediction. A state's shares are as the DFT code divides it among the atoms, and another division would give other shares.", "zero_of_the_shifts": "The blank only adds HfO₂ to HfO₂, which should shift nothing, yet its vacuum step lies 0.26 ± 0.05 V from that of the stack with no layer, for an unknown cause. So the zero of these shifts is unsure by about that much, and those from the blank were mostly more negative than the measured ones. This layer's mean shift is negative from the blank and positive from the stack with no layer, so the calculation doesn't show which way it moves a threshold.", "threshold_shift_of_all_cells_V": {"mean": -0.176, "standard_error": 0.079, "cells": 125, "mean_from_the_stack_with_no_layer": 0.093}, "r2SCAN": {"vacuum_step_hafnia_less_silica_eV": -1.408, "slab_gap_eV": 3.521, "highest_filled_state_shares": {"O": 0.92, "Si": 0.08, "Hf": 0.0, "Ge": 0.0, "Sc": 0.0}, "lowest_empty_state_shares": {"O": 0.53, "Si": 0.0, "Hf": 0.08, "Ge": 0.28, "Sc": 0.1}, "threshold_shift_V": -0.2, "largest_force_left_eV_per_angstrom": 0.633, "dopants": {"Ge": {"effective_coordination_number": 4.24, "oxygen_bond_angstrom": 1.779, "share_of_its_oxygens_on_Si": 0.09, "share_of_its_oxygens_on_Hf": 0.82}, "Sc": {"effective_coordination_number": 3.92, "oxygen_bond_angstrom": 2.033, "share_of_its_oxygens_on_Si": 0.44, "share_of_its_oxygens_on_Hf": 0.67}}, "Si_O_Si_bridges": 44, "oxygens_on_one_Si": 7, "O_O_bonds": 0}, "structure_from_the_learned_potentials": {"cell_angstrom": [10.5, 10.5, 29.0], "elements": "O O O Si O Si O Si O O O Si Si O Si O Si O O Si O O O Si Si O O O Si Si O Si O Si O Si O Si O Si O O Si O Si O O O O Si O O O O O O O O O O Si O Si O Si O O O O O Si O Hf Hf O Hf O O O O O O Hf O Hf Hf O Hf O Hf O O O O O Hf Hf Hf O O Hf O Hf O O O O Hf Hf O O O Hf O O O Hf O O Hf O O O Hf O O O O O O Hf O Hf O O O Hf O O Hf O O Hf O O Ge O O O Sc O Ge O O O O O Sc Ge Ge O Ge O O O O Ge", "tags": "11101001101000111110100100000011100101010110010010110101001111001000111022211212212212111122111211121212112121212212112221222121211121221212122111111111111111111111111", "positions_angstrom": [[2.572, 5.615, 9.84], [5.841, 5.122, 13.792], [4.81, 0.196, 9.854], [3.048, 6.274, 8.487], [6.165, 8.679, 9.94], [3.704, 4.766, 6.021], [3.866, 1.414, 7.532], [7.839, 8.953, 13.184], [1.192, 9.587, 12.104], [5.513, 8.206, 5.407], [5.354, 4.297, 16.283], [8.765, 9.824, 6.339], [5.03, 0.634, 8.349], [2.208, 0.648, 5.583], [5.489, 9.896, 11.287], [8.839, 5.108, 12.403], [5.594, 8.015, 8.654], [10.141, 7.392, 11.707], [8.876, 1.695, 9.675], [8.962, 6.721, 6.531], [4.736, 3.022, 12.747], [8.94, 5.704, 7.81], [10.147, 10.12, 5.495], [2.588, 5.851, 11.438], [7.987, 1.631, 8.326], [7.657, 6.452, 5.56], [0.04, 3.918, 8.968], [5.44, 9.821, 7.457], [5.764, 9.775, 5.85], [8.961, 4.293, 8.607], [6.471, 9.013, 12.341], [10.262, 9.01, 11.518], [0.94, 1.313, 9.5], [3.611, 1.467, 5.931], [2.461, 5.691, 5.418], [8.583, 3.873, 11.443], [8.666, 0.412, 7.529], [6.166, 2.232, 12.726], [1.766, 6.825, 7.665], [1.019, 10.175, 9.197], [6.324, 6.992, 7.604], [8.144, 4.447, 9.975], [4.423, 4.56, 13.197], [6.371, 1.542, 8.399], [6.106, 6.777, 5.999], [7.943, 9.613, 14.66], [8.414, 3.063, 7.677], [5.112, 5.533, 5.595], [4.01, 9.483, 11.89], [1.471, 6.856, 6.056], [9.028, 9.686, 12.295], [10.264, 9.432, 9.928], [4.819, 0.511, 5.255], [1.581, 4.873, 12.187], [8.879, 8.308, 6.936], [3.23, 4.587, 14.342], [3.632, 4.993, 7.642], [3.628, 3.132, 5.609], [2.36, 9.529, 9.831], [6.695, 2.369, 14.324], [2.563, 9.028, 11.387], [5.956, 0.835, 12.008], [1.202, 9.896, 6.001], [1.726, 8.403, 5.522], [9.485, 6.497, 12.932], [1.096, 9.805, 7.606], [4.09, 7.516, 8.685], [7.354, 10.024, 5.523], [7.34, 3.005, 11.932], [10.017, 3.029, 11.373], [10.345, 2.462, 9.869], [10.402, 6.494, 5.789], [4.114, 9.456, 23.311], [9.371, 9.451, 23.323], [5.26, 0.703, 23.745], [3.205, 9.493, 19.344], [1.662, 4.261, 20.032], [0.334, 2.451, 21.927], [2.58, 7.068, 15.474], [5.586, 5.955, 21.926], [5.257, 4.205, 23.74], [4.109, 5.809, 17.916], [4.11, 5.952, 23.311], [8.116, 2.451, 21.74], [8.786, 2.312, 15.862], [1.452, 0.703, 22.209], [6.933, 4.305, 20.03], [0.39, 7.55, 18.454], [1.178, 2.43, 18.456], [8.297, 5.966, 19.627], [0.337, 9.452, 21.928], [8.112, 5.954, 21.74], [4.289, 0.805, 19.38], [9.204, 3.027, 17.658], [3.631, 3.034, 17.689], [1.446, 7.701, 22.205], [5.519, 4.29, 18.359], [2.97, 2.434, 19.616], [6.588, 6.196, 18.313], [2.82, 0.707, 23.684], [0.295, 4.277, 18.236], [0.014, 7.697, 23.738], [2.979, 5.903, 19.64], [5.256, 7.703, 23.742], [10.434, 9.558, 18.615], [9.566, 1.037, 19.529], [8.075, 0.703, 23.702], [6.188, 0.447, 18.016], [4.111, 2.452, 23.313], [1.749, 0.551, 20.042], [2.859, 5.949, 21.722], [9.46, 7.665, 19.929], [1.448, 4.201, 22.206], [2.865, 9.464, 21.723], [7.673, 9.28, 18.011], [5.592, 9.456, 21.932], [8.196, 2.591, 19.542], [10.354, 0.727, 16.628], [2.817, 4.204, 23.679], [9.368, 2.448, 23.323], [0.332, 5.95, 21.923], [6.985, 7.844, 20.134], [8.071, 7.703, 23.696], [6.702, 4.203, 22.222], [0.013, 4.2, 23.741], [2.362, 0.389, 17.636], [2.864, 2.45, 21.722], [1.206, 4.342, 16.183], [2.817, 7.705, 23.674], [4.241, 7.586, 19.905], [8.65, 9.583, 19.745], [9.446, 4.216, 19.858], [9.366, 5.949, 23.322], [5.074, 9.126, 18.204], [8.07, 4.202, 23.696], [8.12, 9.46, 21.741], [2.973, 5.296, 16.273], [0.018, 0.7, 23.743], [1.722, 7.666, 20.07], [6.706, 0.704, 22.226], [6.524, 2.507, 18.3], [5.591, 2.453, 21.932], [6.701, 7.704, 22.223], [4.203, 4.129, 19.891], [7.728, 0.865, 16.659], [0.598, 0.744, 18.525], [4.095, 5.494, 11.945], [1.639, 5.896, 18.072], [9.573, 5.983, 18.044], [8.828, 9.58, 16.359], [8.252, 7.397, 13.458], [1.689, 8.449, 16.019], [7.112, 0.604, 19.987], [10.48, 8.163, 16.424], [0.02, 6.035, 14.066], [10.402, 2.122, 14.493], [4.94, 0.805, 16.487], [1.001, 4.376, 13.997], [6.51, 4.078, 15.006], [3.431, 1.532, 16.746], [2.438, 7.444, 11.594], [1.013, 0.957, 15.255], [2.262, 8.477, 17.738], [2.474, 1.91, 15.324], [1.618, 9.829, 14.912], [8.157, 4.173, 15.493], [5.714, 7.643, 18.917]]}, "structure_after_r2SCAN": {"cell_angstrom": [10.5, 10.5, 29.0], "elements": "O O O Si O Si O Si O O O Si Si O Si O Si O O Si O O O Si Si O O O Si Si O Si O Si O Si O Si O Si O O Si O Si O O O O Si O O O O O O O O O O Si O Si O Si O O O O O Si O Hf Hf O Hf O O O O O O Hf O Hf Hf O Hf O Hf O O O O O Hf Hf Hf O O Hf O Hf O O O O Hf Hf O O O Hf O O O Hf O O Hf O O O Hf O O O O O O Hf O Hf O O O Hf O O Hf O O Hf O O Ge O O O Sc O Ge O O O O O Sc Ge Ge O Ge O O O O Ge", "tags": "11101001101000111110100100000011100101010110010010110101001111001000111022211212212212111122111211121212112121212212112221222121211121221212122111111111111111111111111", "positions_angstrom": [[2.625, 5.621, 9.87], [5.957, 5.73, 13.683], [4.92, 0.23, 9.92], [3.048, 6.274, 8.487], [6.37, 8.471, 9.952], [3.704, 4.766, 6.021], [3.866, 1.414, 7.532], [7.795, 9.303, 13.14], [1.091, 9.831, 12.103], [5.513, 8.206, 5.407], [5.53, 5.177, 16.263], [8.765, 9.824, 6.339], [5.03, 0.634, 8.349], [2.208, 0.648, 5.583], [5.239, 10.405, 11.523], [8.774, 5.336, 12.349], [5.647, 7.88, 8.758], [10.037, 7.61, 11.713], [8.827, 1.726, 9.711], [8.962, 6.721, 6.531], [4.65, 3.86, 12.406], [8.94, 5.704, 7.81], [10.147, 10.12, 5.495], [2.567, 6.208, 11.359], [7.987, 1.631, 8.326], [7.657, 6.452, 5.56], [0.04, 3.918, 8.968], [5.44, 9.821, 7.457], [5.764, 9.775, 5.85], [8.961, 4.293, 8.607], [6.404, 9.625, 12.378], [10.192, 9.207, 11.477], [0.875, 1.43, 9.458], [3.611, 1.467, 5.931], [2.461, 5.691, 5.418], [8.538, 4.016, 11.486], [8.666, 0.412, 7.529], [5.856, 2.8, 12.725], [1.766, 6.825, 7.665], [0.998, 10.316, 9.145], [6.324, 6.992, 7.604], [8.122, 4.453, 9.969], [4.498, 5.322, 13.099], [6.371, 1.542, 8.399], [6.106, 6.777, 5.999], [8.02, 9.924, 14.637], [8.414, 3.063, 7.677], [5.112, 5.533, 5.595], [3.837, 9.701, 12.017], [1.471, 6.856, 6.056], [8.964, 9.956, 12.196], [10.279, 9.529, 9.876], [4.819, 0.511, 5.255], [1.685, 5.244, 12.261], [8.879, 8.308, 6.936], [3.416, 5.318, 14.35], [3.632, 4.993, 7.642], [3.628, 3.132, 5.609], [2.393, 9.894, 9.822], [6.094, 2.976, 14.345], [2.443, 9.309, 11.34], [5.351, 1.392, 12.193], [1.202, 9.896, 6.001], [1.726, 8.403, 5.522], [9.331, 6.75, 12.912], [1.096, 9.805, 7.606], [4.09, 7.516, 8.685], [7.354, 10.024, 5.523], [7.306, 3.161, 12.074], [9.951, 3.138, 11.401], [10.278, 2.527, 9.908], [10.402, 6.494, 5.789], [4.469, 10.314, 23.323], [9.726, 10.309, 23.336], [5.615, 1.561, 23.757], [3.534, 10.338, 19.338], [2.006, 5.123, 20.054], [0.689, 3.309, 21.939], [2.828, 7.823, 15.455], [5.941, 6.813, 21.938], [5.612, 5.064, 23.753], [4.431, 6.651, 17.922], [4.465, 6.811, 23.323], [8.471, 3.309, 21.752], [9.18, 3.104, 15.965], [1.806, 1.561, 22.221], [7.256, 5.147, 20.024], [0.722, 8.394, 18.474], [1.499, 3.272, 18.505], [8.633, 6.812, 19.638], [0.692, 10.311, 21.94], [8.467, 6.813, 21.752], [4.629, 1.652, 19.398], [9.512, 3.927, 17.695], [3.946, 3.858, 17.702], [1.801, 8.56, 22.217], [5.84, 5.136, 18.339], [3.311, 3.268, 19.631], [6.918, 7.042, 18.319], [3.175, 1.566, 23.696], [0.648, 5.129, 18.295], [0.368, 8.556, 23.751], [3.319, 6.757, 19.646], [5.611, 8.562, 23.754], [10.841, 10.387, 18.737], [9.882, 1.898, 19.497], [8.43, 1.562, 23.714], [6.546, 1.282, 18.007], [4.466, 3.311, 23.325], [2.098, 1.401, 20.074], [3.214, 6.808, 21.734], [9.791, 8.502, 19.945], [1.803, 5.059, 22.218], [3.22, 10.322, 21.736], [8.033, 10.14, 18.005], [5.946, 10.314, 21.944], [8.522, 3.453, 19.562], [10.722, 1.526, 16.679], [3.172, 5.062, 23.692], [9.723, 3.307, 23.335], [0.686, 6.808, 21.935], [7.322, 8.7, 20.14], [8.426, 8.562, 23.709], [7.057, 5.062, 22.234], [0.368, 5.058, 23.753], [2.691, 1.221, 17.676], [3.219, 3.309, 21.735], [1.513, 5.098, 16.267], [3.172, 8.563, 23.686], [4.589, 8.427, 19.915], [9.01, 10.437, 19.756], [9.777, 5.068, 19.905], [9.721, 6.807, 23.334], [5.422, 9.979, 18.228], [8.425, 5.06, 23.708], [8.475, 10.319, 21.753], [3.296, 6.062, 16.279], [0.373, 1.558, 23.756], [2.077, 8.519, 20.072], [7.061, 1.562, 22.238], [6.889, 3.348, 18.242], [5.946, 3.311, 21.945], [7.056, 8.562, 22.235], [4.552, 4.966, 19.88], [8.058, 1.612, 16.469], [0.947, 1.575, 18.546], [4.09, 6.353, 11.962], [1.972, 6.736, 18.087], [9.906, 6.824, 18.066], [9.011, 10.255, 16.228], [8.084, 7.709, 13.344], [2.002, 9.234, 16.008], [7.45, 1.462, 19.986], [10.781, 9.01, 16.447], [-0.125, 6.374, 14.082], [10.759, 2.915, 14.546], [5.262, 1.589, 16.548], [1.185, 4.97, 14.118], [6.478, 4.628, 14.921], [3.769, 2.345, 16.779], [2.15, 7.747, 11.226], [1.365, 1.732, 15.297], [2.601, 9.298, 17.71], [2.834, 2.668, 15.335], [1.918, 10.609, 14.892], [8.164, 4.568, 15.249], [6.054, 8.491, 18.923]]}, "run_times": ["melt and quench of 2 cells with the learned potential PET-MAD, 64 runs (167 atoms): 2,068 to 11,118 s each on 4 vCPUs (AMD EPYC, Intel Xeon).", "r²SCAN relaxation, 128 runs (167 atoms): 99 to 1,210 s each on 16 vCPUs (AMD EPYC, Intel Xeon).", "HSE06 single point, 4 runs (167 atoms): 429 to 736 s each on 16 vCPUs (AMD EPYC)."]}